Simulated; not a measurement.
{"formula": "Y3O4Br", "space_group": "Cmcm", "property": "point defect", "of": {"defect": "Br vacancy"}, "method": {"name": "r²SCAN supercell at one k-point, searched from several starting structures in PBEsol, corrected for its size, and set against HSE06's band edges", "program": "VASP 6.6.1, with our DFT code for the band edges and the permittivity, and pydefect 0.10.1 for the correction", "known_error": "Seven anion vacancies' levels were 0.6 eV from measured ones on average; formation energies were 0.5 eV off for Schottky and Frenkel pairs, nearly all in halides, and a like calculation of neutral oxygen vacancies was 0.8 eV off."}, "notes": ["Charges from +1 to −3 were calculated, in a supercell of 80 atoms whose images lie 11.6 Å apart. There, at one mean-value k-point, away from Γ, VASP relaxed ten defect structures with PBEsol, and then, with r²SCAN, the best at each charge that the defect held. A relaxation stops, often at its first step in the second functional, once it is predicted to gain under 4 meV more in the first or 8 meV in the second, and that gain is counted. One that runs out of steps may have up to 50 meV left. The size correction (after Kumagai and Oba) uses a static permittivity of 9.4 to 15.0 by axis.", "The remaining notes are on the crystal's structure and ground state.", "The gap in r²SCAN is typically 20 to 30% too narrow, by our tests."], "caution": "Some of these results are doubtful; see the notes after them.", "values": {"host_band_gap_eV": 5.77, "stable_charges": [1, 0, -1], "transition_levels": [{"charges": "+1/0", "above_valence_band_eV": 4.16, "below_conduction_band_eV": 1.61}, {"charges": "0/-1", "above_valence_band_eV": 4.9, "below_conduction_band_eV": 0.88}], "formation_energy_with_fermi_level_at_valence_band_top_eV": {"+1": -3.15, "0": 1.01, "-1": 5.91, "-2": 11.75, "-3": 18.11}, "formation_energy_with_fermi_level_in_mid_gap_eV": -0.26, "growth_for_these_energies": {"favours_the_defect": "most", "chemical_potentials_from_elements_at_0_K_eV": {"Br": -3.24}, "in_equilibrium_with": ["elemental Y", "solid Y₂O₃ from the Materials Project", "solid YOBr from the Materials Project"]}, "opposite_growth": {"chemical_potentials_from_elements_at_0_K_eV": {"Br": -1.08}, "in_equilibrium_with": ["Br₂ gas at 1000 K and 1 bar"], "adds_to_formation_energy_eV": 2.16}, "unpaired_electrons": {"+1": 0, "0": 1, "-1": 0}, "capture_of_a_carrier": {"charge_before": 0, "captures": "hole", "zero_phonon_line_eV": 4.16, "relaxation_energy_eV": 0.73, "mean_phonon_energy_meV": 48, "huang_rhys_factor": 15.4, "classical_barrier_to_nonradiative_capture_eV": 4.02, "emission_peak_if_radiative_eV": 3.43, "emission_width_at_300_K_eV": 0.52}}, "structure": {"cell": {"a": 4.064, "b": 11.721, "c": 11.616}, "sites": [["Y", "4c", 0, 0.3819, 0.25], ["Y", "8f", 0, 0.3141, 0.603], ["O", "4c", 0, 0.5666, 0.25], ["O", "4c", 0, 0.809, 0.25], ["O", "8f", 0, 0.27, 0.0896], ["Br", "4a", 0, 0, 0]], "relaxed_in": "r²SCAN", "starting_structure": "a calculated one from the Materials Project"}, "ground_state": {"method": "r²SCAN", "program": "our DFT code", "energy_above_hull_meV_per_atom": 0, "magnetic_order": "none"}, "notes_on_the_results": {"notes": ["Aligned by the mean electrostatic potential, HSE06's valence-band top lies 0.73 eV below r²SCAN's, and its conduction-band bottom 0.09 eV above r²SCAN's, whose gap is 4.95 eV with the supercell's settings. Unless it is said below, a deep level stays put while those edges move, so its depth changes by that edge's shift.", "At a charge of +1, its 10 nearest Y (at first 3.21 to 3.87 Å away) move about 0.05 Å outwards, and its 12 nearest O (at first 3.33 to 3.67 Å away) move about 0.05 Å inwards. At a charge of 0, with one unpaired electron and 46% of the atoms' spin on four Y, its 10 nearest Y (at first 3.21 to 3.87 Å away) move by under 0.05 Å on average, and its 12 nearest O (at first 3.33 to 3.67 Å away) move by under 0.05 Å on average. At a charge of −1, its 10 nearest Y (at first 3.21 to 3.87 Å away) move about 0.05 Å inwards, and its 12 nearest O (at first 3.33 to 3.67 Å away) move about 0.05 Å outwards.", "At a charge of 0 the defect can capture a hole from the valence-band top, which frees 4.16 eV. The atoms then move, by 2.5 amu^½ Å in mass-weighted distance, and give 0.73 eV to phonons, so the emission peaks at 3.43 eV. Of that relaxation, 0.33 eV is the correction for the cell's size, mostly for the ions' polarisation beyond it. The motion and its forces are only those within the cell. By the forces that set off that motion, the phonons' mean energy is 48 meV, and so the Huang–Rhys factor is 15. That makes the band 0.44 eV wide at half its height in the cold, and 0.52 eV at 300 K. The two states' parabolas cross 4.0 eV up, which is the classical barrier to capture without light. Any error in HSE06's gap passes into these energies. Stiff modes rule the phonons' mean energy, so the Huang–Rhys factor is a lower bound. The hole is taken from its band's edge, though by this method it first traps itself in this crystal, by 0.57 eV, which would lower the zero-phonon line by as much. In our tests in GaN, this method's emission peaks were 0.15 to 0.9 eV too low.", "Br₂ and O₂ are taken as no richer than at 1000 K and 1 bar, and all else is at 0 K. With the Fermi level less than 3.15 eV above the valence-band top its energy is below zero, so it would form until it had pushed the Fermi level back.", "The size correction reaches 1.6 eV, so the energy at a charge of −3 is less sure. HSE06 often makes so wide a gap too narrow, by a few tenths of an eV or, in the widest, by over 2 eV, so levels may lie further from one edge or both than is given, and one just inside the true gap may be missed. The edges' error also passes into the formation energies of charged states, and of those with a shallow or localised carrier."]}, "run_times": {"this_property": ["Our DFT code, r²SCAN single point (16 atoms, 40 k-points): 7 s on 4 vCPUs (Intel Xeon 6975P-C).", "Our DFT code, HSE06 single point with band energies (16 atoms, 24 k-points, bands at 1 k-point): 62 s on 16 vCPUs (AMD EPYC).", "Our DFT code, r²SCAN single point with band energies (16 atoms, 96 k-points, bands at 4 k-points): 12 s on 4 vCPUs (AMD EPYC).", "Our DFT code, r²SCAN DFPT Γ-point phonons, permittivity and Born charges with their ground state (16 atoms, 40 k-points, further k-points of its own for the field's response): 46 s on 16 vCPUs (AMD EPYC).", "pydefect, finite-size charge corrections, 13 runs: 2 to 4 s each on 4 vCPUs, summing to 33 s.", "Its runs, timed or not, include those on the perfect crystal, and any on an element, but not those behind its hull of competing phases."]}}